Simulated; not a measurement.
{"series": "CH3C(O)CC(CH3)O* → CH3CCC(CH3)O* + O* on RhAl(110)", "what_changes": "the layer that covers the face", "about": "These values are gathered from the members' own records, and the series may have further members that aren't given here. A pair of members is compared in the methods that have both. The methods disagree on it if two put it in opposite orders, each by more than any stated margin, and it's otherwise too close to tell if one is within that margin. Signs are counted likewise. A percentage is null where the mean size is within the margin. Agreement between methods doesn't show that they're right.", "quantities": [{"quantity": "the top above the reactants, in eV", "methods_and_checks": ["Plane-wave PAW DFT. rev-vdW-DF2 made the structures and vibrations, from starts that learned potentials proposed, and r²SCAN+rVV10, optB88-vdW and RPBE are single points on those structures. optB88-vdW is close kin to rev-vdW-DF2, so their agreement shows little. RPBE has no dispersion, so it binds large fragments too weakly, to the slab and to each other. A star marks what is adsorbed. Energies are electronic, with no zero-point energy unless they say so. PET-MAD ran with D3 dispersion. A covered cell keeps its whole layer, and no barrier to getting through that is counted. Against 15 barriers of small molecules on Ru, Rh, Ir and NiAl, derived from measurements (three are those of functionals that match molecular beams, one of them RPBE), the mean absolute error was 0.41 eV (46% of the mean size) in rev-vdW-DF2, 0.50 (55%) in r²SCAN+rVV10, 0.35 (39%) in optB88-vdW and 0.16 (18%) in RPBE. On average rev-vdW-DF2 put the 7 from the gas 0.56 eV (77%) too low, the 5 splittings on the surface 0.29 eV (31%) too low and the 3 recombinations 0.28 eV (22%) too high. In rev-vdW-DF2, 29 differences between them of over 0.2 eV (0.87 on average) were 58% off, and 86% had the right sign. So rev-vdW-DF2 missed our pass mark (0.2 eV and 25%, with differences under 50% off and 85% right in sign). RPBE met it. Trends between faces are barely tested. No measured case had a halogen, a precursor or a large ligand, or was on Mo or a silicide. That check is of clean faces. Among spectators only two values were checked, water's binding among O on Ru and CO's barrier to burning among O on Rh (with 0.44 of a layer, against the measured 0.5), and the mean absolute error was 0.18 eV (20% of the mean size) in rev-vdW-DF2, 0.33 (37%) in r²SCAN+rVV10, 0.18 (21%) in optB88-vdW and 0.27 (30%) in RPBE. These are too few for a pass."], "members": [{"member": "none", "rev-vdW-DF2": 0.72, "r²SCAN+rVV10": 0.76, "optB88-vdW": 0.68, "RPBE": 1.01}, {"member": "O*, 6 in the cell, or 5.9 a nm²", "note": "Its own record lists doubts.", "rev-vdW-DF2": 0.61, "r²SCAN+rVV10": 0.59, "optB88-vdW": 0.65, "RPBE": 1.0}], "agreement": {"margin": 0.05, "all methods but RPBE": {"on_each_member's_sign": {"agree": 2, "disagree": 0}, "on_each_pair's_order": {"agree": 0, "disagree": 0, "too_close_to_tell": 1}}, "all methods": {"on_each_member's_sign": {"agree": 2, "disagree": 0}, "on_each_pair's_order": {"agree": 0, "disagree": 0, "too_close_to_tell": 1}}, "r²SCAN+rVV10 against rev-vdW-DF2": {"on_each_member's_sign": {"agree": 2, "disagree": 0}, "on_each_pair's_order": {"agree": 1, "disagree": 0}, "mean_difference": 0.01, "mean_absolute_difference_as_percent_of_the_mean_size": 4.5, "mean_absolute_difference_in_changes_between_members_as_percent_of_their_mean_size": 54.5}, "optB88-vdW against rev-vdW-DF2": {"on_each_member's_sign": {"agree": 2, "disagree": 0}, "on_each_pair's_order": {"agree": 0, "disagree": 0, "too_close_to_tell": 1}, "mean_difference": 0.0, "mean_absolute_difference_as_percent_of_the_mean_size": 6.0, "mean_absolute_difference_in_changes_between_members_as_percent_of_their_mean_size": 72.7}, "RPBE against rev-vdW-DF2": {"on_each_member's_sign": {"agree": 2, "disagree": 0}, "on_each_pair's_order": {"agree": 0, "disagree": 0, "too_close_to_tell": 1}, "mean_difference": 0.34, "mean_absolute_difference_as_percent_of_the_mean_size": 51.1, "mean_absolute_difference_in_changes_between_members_as_percent_of_their_mean_size": 90.9}}}]}